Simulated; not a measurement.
{"series": "A radical breaks one of a surface atom's bonds (the surface: Si(111), with one F on each top Si atom; the site: 1; the bond: to *Si (a back bond); the atom's end groups: F; the atom's bonds to the solid: 3; the atom that the radical attacks: the reacting one)", "what_changes": "the etchant", "about": "These values are gathered from the members' own records, and the series may have further members that aren't given here. A pair of members is compared in the methods that have both. The methods disagree on it if two put it in opposite orders, each by more than any stated margin, and it's otherwise too close to tell if one is within that margin. Signs are counted likewise. A percentage is null where the mean size is within the margin. Agreement between methods doesn't show that they're right.", "quantities": [{"quantity": "the barrier from the lowest earlier minimum on the surface to the saddle, in eV", "methods_and_checks": [{"for": ["Br", "CF₃", "H"], "about": "Plane-wave PAW DFT on slabs in the DFT code, with no zero-point terms. A learned potential proposed the structures, r²SCAN+rVV10 converged them, and any other method is a single point on those. For five abstractions of H from silanes and germane by H or Br atoms in the gas, whose measured activation energies are 0.03 to 0.22 eV, r²SCAN+rVV10 and HSE06-D3(BJ) gave no barrier, and CCSD(T) on r²SCAN+rVV10's paths was 67% too low, so all missed our mark. The highest step of one atom's removal didn't predict the measured activation energies of eight whole etches of Si and SiO₂, and missed our mark. Three of those, all by halogens or their atoms, had a stage for which no path to a stable product was found, and the other five were off by 0.8 eV on average (about 80%). RPBE has no dispersion term, so can put a state that dispersion binds, as it does a large adsorbed molecule, far too high. The methods' agreement is therefore also counted without it. A value “on a cluster” is a hybrid's on the slab, corrected to the named method on a cluster that is cut from it, and so isn't independent of that hybrid's."}, {"for": ["Cl", "F"], "about": "Plane-wave PAW DFT on slabs in the DFT code, with no zero-point terms. A learned potential proposed the structures, r²SCAN+rVV10 converged them, and any other method is a single point on those. For five abstractions of H from silanes and germane by H or Br atoms in the gas, whose measured activation energies are 0.03 to 0.22 eV, r²SCAN+rVV10 and HSE06-D3(BJ) gave no barrier, and CCSD(T) on r²SCAN+rVV10's paths was 67% too low, so all missed our mark. The highest step of one atom's removal didn't predict the measured activation energies of eight whole etches of Si and SiO₂, and missed our mark. Three of those, all by halogens or their atoms, had a stage for which no path to a stable product was found, and the other five were off by 0.8 eV on average (about 80%). RPBE has no dispersion term, so can put a state that dispersion binds, as it does a large adsorbed molecule, far too high. The methods' agreement is therefore also counted without it."}], "members": [{"member": "Br", "note": "No saddle was found, and the barrier is unknown. One of its states has partly filled levels, and so no true spin state."}, {"member": "CF₃", "note": "Its own record lists a doubt. One of its states has partly filled levels, and so no true spin state.", "r²SCAN+rVV10": 0.69, "CCSD(T) on a cluster": 1.02, "HSE06-D3(BJ)": 0.9, "rev-vdW-DF2": 0.6, "RPBE": 1.01, "ωB97M-V on a cluster": 0.87}, {"member": "Cl", "note": "The etchant first binds elsewhere (Si48–Cl73), so the path starts from there. One of its states has partly filled levels, and so no true spin state."}, {"member": "F", "note": "No path was found. A search for the etchant's first reaction there has a record of its own."}, {"member": "H", "note": "Its own record lists a doubt. Its saddle is very loose, or another motion's. ", "r²SCAN+rVV10": 0.01, "CCSD(T) on a cluster": 0.04, "HSE06-D3(BJ)": 0.04, "rev-vdW-DF2": 0.02, "RPBE": 0.11, "ωB97M-V on a cluster": 0.06}], "agreement": {"margin": 0.03, "all methods but CCSD(T) on a cluster and RPBE and ωB97M-V on a cluster": {"on_each_member's_sign": {"agree": 1, "disagree": 0, "too_close_to_tell": 1}, "on_each_pair's_order": {"agree": 1, "disagree": 0}}, "all methods": {"on_each_member's_sign": {"agree": 1, "disagree": 0, "too_close_to_tell": 1}, "on_each_pair's_order": {"agree": 1, "disagree": 0}}, "HSE06-D3(BJ) against r²SCAN+rVV10": {"on_each_member's_sign": {"agree": 1, "disagree": 0, "too_close_to_tell": 1}, "on_each_pair's_order": {"agree": 1, "disagree": 0}, "mean_difference": 0.12, "mean_absolute_difference_as_percent_of_the_mean_size": 34.3, "mean_absolute_difference_in_changes_between_members_as_percent_of_their_mean_size": 26.5}, "rev-vdW-DF2 against r²SCAN+rVV10": {"on_each_member's_sign": {"agree": 1, "disagree": 0, "too_close_to_tell": 1}, "on_each_pair's_order": {"agree": 1, "disagree": 0}, "mean_difference": -0.04, "mean_absolute_difference_as_percent_of_the_mean_size": 14.3, "mean_absolute_difference_in_changes_between_members_as_percent_of_their_mean_size": 14.7}, "CCSD(T) on a cluster against r²SCAN+rVV10": {"on_each_member's_sign": {"agree": 1, "disagree": 0, "too_close_to_tell": 1}, "on_each_pair's_order": {"agree": 1, "disagree": 0}, "mean_difference": 0.18, "mean_absolute_difference_as_percent_of_the_mean_size": 51.4, "mean_absolute_difference_in_changes_between_members_as_percent_of_their_mean_size": 44.1}, "RPBE against r²SCAN+rVV10": {"on_each_member's_sign": {"agree": 1, "disagree": 0, "too_close_to_tell": 1}, "on_each_pair's_order": {"agree": 1, "disagree": 0}, "mean_difference": 0.21, "mean_absolute_difference_as_percent_of_the_mean_size": 60.0, "mean_absolute_difference_in_changes_between_members_as_percent_of_their_mean_size": 32.4}, "ωB97M-V on a cluster against r²SCAN+rVV10": {"on_each_member's_sign": {"agree": 1, "disagree": 0, "too_close_to_tell": 1}, "on_each_pair's_order": {"agree": 1, "disagree": 0}, "mean_difference": 0.115, "mean_absolute_difference_as_percent_of_the_mean_size": 32.9, "mean_absolute_difference_in_changes_between_members_as_percent_of_their_mean_size": 19.1}}}, {"quantity": "the largest rise on the whole way from the reactants to the products, any desorption included, in eV", "methods_and_checks": [{"for": ["Br", "CF₃", "H"], "about": "Plane-wave PAW DFT on slabs in the DFT code, with no zero-point terms. A learned potential proposed the structures, r²SCAN+rVV10 converged them, and any other method is a single point on those. For five abstractions of H from silanes and germane by H or Br atoms in the gas, whose measured activation energies are 0.03 to 0.22 eV, r²SCAN+rVV10 and HSE06-D3(BJ) gave no barrier, and CCSD(T) on r²SCAN+rVV10's paths was 67% too low, so all missed our mark. The highest step of one atom's removal didn't predict the measured activation energies of eight whole etches of Si and SiO₂, and missed our mark. Three of those, all by halogens or their atoms, had a stage for which no path to a stable product was found, and the other five were off by 0.8 eV on average (about 80%). RPBE has no dispersion term, so can put a state that dispersion binds, as it does a large adsorbed molecule, far too high. The methods' agreement is therefore also counted without it. A value “on a cluster” is a hybrid's on the slab, corrected to the named method on a cluster that is cut from it, and so isn't independent of that hybrid's."}, {"for": ["Cl", "F"], "about": "Plane-wave PAW DFT on slabs in the DFT code, with no zero-point terms. A learned potential proposed the structures, r²SCAN+rVV10 converged them, and any other method is a single point on those. For five abstractions of H from silanes and germane by H or Br atoms in the gas, whose measured activation energies are 0.03 to 0.22 eV, r²SCAN+rVV10 and HSE06-D3(BJ) gave no barrier, and CCSD(T) on r²SCAN+rVV10's paths was 67% too low, so all missed our mark. The highest step of one atom's removal didn't predict the measured activation energies of eight whole etches of Si and SiO₂, and missed our mark. Three of those, all by halogens or their atoms, had a stage for which no path to a stable product was found, and the other five were off by 0.8 eV on average (about 80%). RPBE has no dispersion term, so can put a state that dispersion binds, as it does a large adsorbed molecule, far too high. The methods' agreement is therefore also counted without it."}], "members": [{"member": "Br", "note": "No saddle was found, and the barrier is unknown. One of its states has partly filled levels, and so no true spin state."}, {"member": "CF₃", "note": "Its own record lists a doubt. One of its states has partly filled levels, and so no true spin state.", "r²SCAN+rVV10": 0.69, "CCSD(T) on a cluster": 1.02, "HSE06-D3(BJ)": 0.9, "rev-vdW-DF2": 0.6, "RPBE": 1.16, "ωB97M-V on a cluster": 0.87}, {"member": "Cl", "note": "The etchant first binds elsewhere (Si48–Cl73), so the path starts from there. One of its states has partly filled levels, and so no true spin state."}, {"member": "F", "note": "No path was found. A search for the etchant's first reaction there has a record of its own."}, {"member": "H", "note": "Its own record lists a doubt. Its saddle is very loose, or another motion's.", "r²SCAN+rVV10": 0.01, "CCSD(T) on a cluster": 0.04, "HSE06-D3(BJ)": 0.04, "rev-vdW-DF2": 0.02, "RPBE": 0.14, "ωB97M-V on a cluster": 0.07}], "agreement": {"margin": 0.03, "all methods but CCSD(T) on a cluster and RPBE and ωB97M-V on a cluster": {"on_each_member's_sign": {"agree": 1, "disagree": 0, "too_close_to_tell": 1}, "on_each_pair's_order": {"agree": 1, "disagree": 0}}, "all methods": {"on_each_member's_sign": {"agree": 1, "disagree": 0, "too_close_to_tell": 1}, "on_each_pair's_order": {"agree": 1, "disagree": 0}}, "HSE06-D3(BJ) against r²SCAN+rVV10": {"on_each_member's_sign": {"agree": 1, "disagree": 0, "too_close_to_tell": 1}, "on_each_pair's_order": {"agree": 1, "disagree": 0}, "mean_difference": 0.12, "mean_absolute_difference_as_percent_of_the_mean_size": 34.3, "mean_absolute_difference_in_changes_between_members_as_percent_of_their_mean_size": 26.5}, "rev-vdW-DF2 against r²SCAN+rVV10": {"on_each_member's_sign": {"agree": 1, "disagree": 0, "too_close_to_tell": 1}, "on_each_pair's_order": {"agree": 1, "disagree": 0}, "mean_difference": -0.04, "mean_absolute_difference_as_percent_of_the_mean_size": 14.3, "mean_absolute_difference_in_changes_between_members_as_percent_of_their_mean_size": 14.7}, "CCSD(T) on a cluster against r²SCAN+rVV10": {"on_each_member's_sign": {"agree": 1, "disagree": 0, "too_close_to_tell": 1}, "on_each_pair's_order": {"agree": 1, "disagree": 0}, "mean_difference": 0.18, "mean_absolute_difference_as_percent_of_the_mean_size": 51.4, "mean_absolute_difference_in_changes_between_members_as_percent_of_their_mean_size": 44.1}, "RPBE against r²SCAN+rVV10": {"on_each_member's_sign": {"agree": 1, "disagree": 0, "too_close_to_tell": 1}, "on_each_pair's_order": {"agree": 1, "disagree": 0}, "mean_difference": 0.3, "mean_absolute_difference_as_percent_of_the_mean_size": 85.7, "mean_absolute_difference_in_changes_between_members_as_percent_of_their_mean_size": 50.0}, "ωB97M-V on a cluster against r²SCAN+rVV10": {"on_each_member's_sign": {"agree": 1, "disagree": 0, "too_close_to_tell": 1}, "on_each_pair's_order": {"agree": 1, "disagree": 0}, "mean_difference": 0.12, "mean_absolute_difference_as_percent_of_the_mean_size": 34.3, "mean_absolute_difference_in_changes_between_members_as_percent_of_their_mean_size": 17.6}}}, {"quantity": "the saddle's energy from the gas, in eV", "methods_and_checks": [{"for": ["Br", "CF₃", "H"], "about": "Plane-wave PAW DFT on slabs in the DFT code, with no zero-point terms. A learned potential proposed the structures, r²SCAN+rVV10 converged them, and any other method is a single point on those. For five abstractions of H from silanes and germane by H or Br atoms in the gas, whose measured activation energies are 0.03 to 0.22 eV, r²SCAN+rVV10 and HSE06-D3(BJ) gave no barrier, and CCSD(T) on r²SCAN+rVV10's paths was 67% too low, so all missed our mark. The highest step of one atom's removal didn't predict the measured activation energies of eight whole etches of Si and SiO₂, and missed our mark. Three of those, all by halogens or their atoms, had a stage for which no path to a stable product was found, and the other five were off by 0.8 eV on average (about 80%). RPBE has no dispersion term, so can put a state that dispersion binds, as it does a large adsorbed molecule, far too high. The methods' agreement is therefore also counted without it. A value “on a cluster” is a hybrid's on the slab, corrected to the named method on a cluster that is cut from it, and so isn't independent of that hybrid's."}, {"for": ["Cl", "F"], "about": "Plane-wave PAW DFT on slabs in the DFT code, with no zero-point terms. A learned potential proposed the structures, r²SCAN+rVV10 converged them, and any other method is a single point on those. For five abstractions of H from silanes and germane by H or Br atoms in the gas, whose measured activation energies are 0.03 to 0.22 eV, r²SCAN+rVV10 and HSE06-D3(BJ) gave no barrier, and CCSD(T) on r²SCAN+rVV10's paths was 67% too low, so all missed our mark. The highest step of one atom's removal didn't predict the measured activation energies of eight whole etches of Si and SiO₂, and missed our mark. Three of those, all by halogens or their atoms, had a stage for which no path to a stable product was found, and the other five were off by 0.8 eV on average (about 80%). RPBE has no dispersion term, so can put a state that dispersion binds, as it does a large adsorbed molecule, far too high. The methods' agreement is therefore also counted without it."}], "members": [{"member": "Br", "note": "No saddle was found, and the barrier is unknown. One of its states has partly filled levels, and so no true spin state."}, {"member": "CF₃", "note": "Its own record lists a doubt. One of its states has partly filled levels, and so no true spin state.", "r²SCAN+rVV10": 0.49, "CCSD(T) on a cluster": 0.9, "rev-vdW-DF2": 0.47, "RPBE": 1.16, "ωB97M-V on a cluster": 0.76}, {"member": "Cl", "note": "The etchant first binds elsewhere (Si48–Cl73), so the path starts from there. One of its states has partly filled levels, and so no true spin state."}, {"member": "F", "note": "No path was found. A search for the etchant's first reaction there has a record of its own."}, {"member": "H", "note": "Its own record lists a doubt. Its saddle is very loose, or another motion's.", "r²SCAN+rVV10": -0.04, "CCSD(T) on a cluster": 0.03, "HSE06-D3(BJ)": 0.02, "rev-vdW-DF2": -0.03, "RPBE": 0.14, "ωB97M-V on a cluster": 0.07}]}, {"quantity": "the reaction energy, in eV", "methods_and_checks": [{"for": ["Br", "CF₃", "H"], "about": "Plane-wave PAW DFT on slabs in the DFT code, with no zero-point terms. A learned potential proposed the structures, r²SCAN+rVV10 converged them, and any other method is a single point on those. For five abstractions of H from silanes and germane by H or Br atoms in the gas, whose measured activation energies are 0.03 to 0.22 eV, r²SCAN+rVV10 and HSE06-D3(BJ) gave no barrier, and CCSD(T) on r²SCAN+rVV10's paths was 67% too low, so all missed our mark. The highest step of one atom's removal didn't predict the measured activation energies of eight whole etches of Si and SiO₂, and missed our mark. Three of those, all by halogens or their atoms, had a stage for which no path to a stable product was found, and the other five were off by 0.8 eV on average (about 80%). RPBE has no dispersion term, so can put a state that dispersion binds, as it does a large adsorbed molecule, far too high. The methods' agreement is therefore also counted without it. A value “on a cluster” is a hybrid's on the slab, corrected to the named method on a cluster that is cut from it, and so isn't independent of that hybrid's."}, {"for": ["Cl", "F"], "about": "Plane-wave PAW DFT on slabs in the DFT code, with no zero-point terms. A learned potential proposed the structures, r²SCAN+rVV10 converged them, and any other method is a single point on those. For five abstractions of H from silanes and germane by H or Br atoms in the gas, whose measured activation energies are 0.03 to 0.22 eV, r²SCAN+rVV10 and HSE06-D3(BJ) gave no barrier, and CCSD(T) on r²SCAN+rVV10's paths was 67% too low, so all missed our mark. The highest step of one atom's removal didn't predict the measured activation energies of eight whole etches of Si and SiO₂, and missed our mark. Three of those, all by halogens or their atoms, had a stage for which no path to a stable product was found, and the other five were off by 0.8 eV on average (about 80%). RPBE has no dispersion term, so can put a state that dispersion binds, as it does a large adsorbed molecule, far too high. The methods' agreement is therefore also counted without it."}], "members": [{"member": "Br", "note": "Its own record lists a doubt. One of its states has partly filled levels, and so no true spin state.", "r²SCAN+rVV10": -1.16, "CCSD(T) on a cluster": -0.8, "HSE06-D3(BJ)": -1.01, "rev-vdW-DF2": -1.16, "RPBE": -0.49, "ωB97M-V on a cluster": -0.85}, {"member": "CF₃", "note": "Its own record lists a doubt. One of its states has partly filled levels, and so no true spin state. It's to the lowest product found. The path's own is -0.14 eV in r²SCAN+rVV10.", "r²SCAN+rVV10": -0.2, "CCSD(T) on a cluster": 0.03, "HSE06-D3(BJ)": 0.03, "rev-vdW-DF2": -0.22, "RPBE": 0.58, "ωB97M-V on a cluster": -0.13}, {"member": "Cl", "note": "Its own record lists a doubt. One of its states has partly filled levels, and so no true spin state. It's to the lowest product found. The path's own is -1.60 eV in r²SCAN+rVV10.", "r²SCAN+rVV10": -1.71, "HSE06-D3(BJ)": -1.55, "rev-vdW-DF2": -1.65, "RPBE": -1.06}, {"member": "F", "note": "Its own record lists a doubt. A search for the etchant's first reaction there has a record of its own.", "r²SCAN+rVV10": -3.55, "HSE06-D3(BJ)": -3.24, "rev-vdW-DF2": -3.71, "RPBE": -3.11}, {"member": "H", "note": "Its own record lists a doubt.", "r²SCAN+rVV10": -0.96, "CCSD(T) on a cluster": -0.82, "HSE06-D3(BJ)": -0.83, "ωB97M-V on a cluster": -0.89}]}, {"quantity": "the adsorption energy, in eV", "methods_and_checks": ["Plane-wave PAW DFT on slabs in the DFT code, with no zero-point terms. A learned potential proposed the structures, r²SCAN+rVV10 converged them, and any other method is a single point on those. For five abstractions of H from silanes and germane by H or Br atoms in the gas, whose measured activation energies are 0.03 to 0.22 eV, r²SCAN+rVV10 and HSE06-D3(BJ) gave no barrier, and CCSD(T) on r²SCAN+rVV10's paths was 67% too low, so all missed our mark. The highest step of one atom's removal didn't predict the measured activation energies of eight whole etches of Si and SiO₂, and missed our mark. Three of those, all by halogens or their atoms, had a stage for which no path to a stable product was found, and the other five were off by 0.8 eV on average (about 80%). RPBE has no dispersion term, so can put a state that dispersion binds, as it does a large adsorbed molecule, far too high. The methods' agreement is therefore also counted without it. A value “on a cluster” is a hybrid's on the slab, corrected to the named method on a cluster that is cut from it, and so isn't independent of that hybrid's."], "members": [{"member": "CF₃", "note": "Its own record lists a doubt. One of its states has partly filled levels, and so no true spin state.", "r²SCAN+rVV10": -0.19, "CCSD(T) on a cluster": -0.11, "HSE06-D3(BJ)": -0.11, "rev-vdW-DF2": -0.13, "RPBE": 0.15, "ωB97M-V on a cluster": -0.12}, {"member": "H", "note": "Its own record lists a doubt.", "r²SCAN+rVV10": -0.04, "CCSD(T) on a cluster": -0.01, "HSE06-D3(BJ)": -0.01, "rev-vdW-DF2": -0.05, "RPBE": 0.03, "ωB97M-V on a cluster": 0.01}], "agreement": {"margin": 0.03, "all methods but CCSD(T) on a cluster and RPBE and ωB97M-V on a cluster": {"on_each_member's_sign": {"agree": 1, "disagree": 0, "too_close_to_tell": 1}, "on_each_pair's_order": {"agree": 1, "disagree": 0}}, "all methods": {"on_each_member's_sign": {"agree": 0, "disagree": 1, "too_close_to_tell": 1}, "on_each_pair's_order": {"agree": 0, "disagree": 1}}, "HSE06-D3(BJ) against r²SCAN+rVV10": {"on_each_member's_sign": {"agree": 1, "disagree": 0, "too_close_to_tell": 1}, "on_each_pair's_order": {"agree": 1, "disagree": 0}, "mean_difference": 0.055, "mean_absolute_difference_as_percent_of_the_mean_size": 47.8, "mean_absolute_difference_in_changes_between_members_as_percent_of_their_mean_size": 33.3}, "rev-vdW-DF2 against r²SCAN+rVV10": {"on_each_member's_sign": {"agree": 2, "disagree": 0}, "on_each_pair's_order": {"agree": 1, "disagree": 0}, "mean_difference": 0.025, "mean_absolute_difference_as_percent_of_the_mean_size": 30.4, "mean_absolute_difference_in_changes_between_members_as_percent_of_their_mean_size": 46.7}, "CCSD(T) on a cluster against r²SCAN+rVV10": {"on_each_member's_sign": {"agree": 1, "disagree": 0, "too_close_to_tell": 1}, "on_each_pair's_order": {"agree": 1, "disagree": 0}, "mean_difference": 0.055, "mean_absolute_difference_as_percent_of_the_mean_size": 47.8, "mean_absolute_difference_in_changes_between_members_as_percent_of_their_mean_size": 33.3}, "RPBE against r²SCAN+rVV10": {"on_each_member's_sign": {"agree": 0, "disagree": 1, "too_close_to_tell": 1}, "on_each_pair's_order": {"agree": 0, "disagree": 1}, "mean_difference": 0.205, "mean_absolute_difference_as_percent_of_the_mean_size": 178.3, "mean_absolute_difference_in_changes_between_members_as_percent_of_their_mean_size": 180.0}, "ωB97M-V on a cluster against r²SCAN+rVV10": {"on_each_member's_sign": {"agree": 1, "disagree": 0, "too_close_to_tell": 1}, "on_each_pair's_order": {"agree": 1, "disagree": 0}, "mean_difference": 0.06, "mean_absolute_difference_as_percent_of_the_mean_size": 52.2, "mean_absolute_difference_in_changes_between_members_as_percent_of_their_mean_size": 13.3}}}]}